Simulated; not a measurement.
{"formula": "Ca2Ag5Zn2", "space_group": "P4/mmm", "property": "electric field gradients and quadrupole couplings", "method": {"name": "r²SCAN", "program": "dft", "known_error": "In our tests on 74 crystals, 83 quadrupole couplings of various elements lay typically 10% from the measured ones, and within 25% four times in five, though small ones can be far off."}, "notes": ["The gradients are for atoms at rest. Vzz is the tensor's principal value of largest size. A coupling is the size of eQVzz/h, for the isotope's tabulated quadrupole moment Q (Stone, IAEA, INDC(NDS)-0833, 2021). A site's number counts its element's sites in the structure's order."], "caution": "Some of these results are doubtful; see the notes after them.", "values": {"sites": {"Ca1": {"Vzz_1e21_V_per_m2": 1.1, "asymmetry": 0.0, "isotope": "43Ca", "quadrupole_coupling_size_MHz": 1.09, "highest_NQR_line_MHz": 0.233}, "Ca2": {"Vzz_1e21_V_per_m2": -0.25, "asymmetry": 0.0, "isotope": "43Ca", "quadrupole_coupling_size_MHz": 0.248, "highest_NQR_line_MHz": 0.053}, "Ag1": {"Vzz_1e21_V_per_m2": -5.16, "asymmetry": 0.0}, "Ag2": {"Vzz_1e21_V_per_m2": -4.07, "asymmetry": 0.53}, "Zn": {"Vzz_1e21_V_per_m2": -1.8, "asymmetry": 0.0, "Vzz_axis": "along c (towards a neighbouring Zn)", "isotope": "67Zn", "quadrupole_coupling_size_MHz": 5.32, "highest_NQR_line_MHz": 1.6}}}, "structure": {"cell": {"a": 4.326, "c": 9.689}, "sites": [["Ca", "1a", 0, 0, 0], ["Ca", "1b", 0, 0, 0.5], ["Ag", "1c", 0.5, 0.5, 0], ["Ag", "4i", 0, 0.5, 0.2228], ["Zn", "2h", 0.5, 0.5, 0.3739]], "relaxed_in": "r²SCAN", "starting_structure": "a calculated one from the Alexandria database"}, "ground_state": {"method": "r²SCAN", "program": "dft", "energy_above_hull_meV_per_atom": 59, "magnetic_order": "none"}, "notes_on_the_results": {"notes": ["At Ca1, Ca2, Ag1 and Ag2, a coarser mesh of k-points may change the gradient by up to a quarter, or by 0.04 × 10²¹ V/m² where it is small."]}, "run_times": {"this_property": ["r²SCAN single point with electric field gradients (9 atoms, 2,250 k-points): 17 s on 16 vCPUs (AMD EPYC).", "r²SCAN single point with electric field gradients (9 atoms, 1,024 k-points): 27 s on 4 vCPUs (AMD EPYC).", "Together these used 6.3 vCPU-minutes."]}}